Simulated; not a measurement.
{"formula": "Ca2IrPd3Ga4", "space_group": "P-4m2", "property": "Mössbauer parameters", "of": {"nucleus": "193Ir"}, "method": {"name": "r²SCAN", "program": "dft", "known_error": "These runs use's own PAW data, which differ from the ground state's."}, "notes": ["Spin–orbit coupling is left out, which can move the gradients at and beside Ir. In our tests it moved some heavy elements' by next to nothing, and Bi's in Bi₂Se₃ by over half."], "values": {"sites": {"Ir": {"isomer_shift_mm_per_s": -0.09, "quadrupole_splitting_mm_per_s": 2.23, "Vzz_1e21_V_per_m2": 14.4, "asymmetry": 0, "Vzz_axis": "along c"}}}, "structure": {"cell": {"a": 4.235, "c": 10.346}, "sites": [["Ca", "2g", 0, 0.5, 0.243], ["Ir", "1a", 0, 0, 0], ["Pd", "1b", 0.5, 0.5, 0], ["Pd", "2g", 0, 0.5, 0.6342], ["Ga", "1c", 0.5, 0.5, 0.5], ["Ga", "1d", 0, 0, 0.5], ["Ga", "2g", 0, 0.5, 0.874]], "relaxed_in": "r²SCAN", "starting_structure": "a calculated one from the Alexandria database"}, "ground_state": {"method": "r²SCAN", "program": "dft", "energy_above_hull_meV_per_atom": 26, "magnetic_order": "none"}, "notes_on_the_results": {"notes": ["The parameters are for atoms at rest. Velocities are for the γ ray of 73 keV. The splitting has the sign of eQVzz, for the ground level's tabulated quadrupole moment Q of +751 mb (Stone, IAEA, INDC(NDS)-0833, 2021).", "By Löwdin's projections in the DFT code, Ir's d orbitals hold 8.17 electrons, and dxy + dx²−y² − (dxz + dyz)/2 − dz² is −0.13, with z along the axis of Vzz. These counts move charge from anions to cations, so they compare only between sites with like neighbours, and to about 0.03 electron. A positive imbalance makes Vzz more positive, but uneven p orbitals, which aren't counted, often outweigh it.", "The isomer shift is against Ir metal, from the density at the nucleus by a straight line that is fitted to the measured shifts of 7 sites. So few sites make the known error itself unsure, and five of them are complex ions, which we calculated in salts of our own choice."]}, "run_times": {"this_property": ["r²SCAN single point with electric field gradients (10 atoms, 2,250 k-points): 3.4 min on 4 vCPUs (Intel Xeon).", "r²SCAN single point with electric field gradients on a coarser k-mesh as a check (10 atoms, 968 k-points): 1.7 min on 4 vCPUs (Intel Xeon).", "r²SCAN single point (10 atoms, 486 k-points): 51 s on 4 vCPUs (AMD EPYC).", "Together these used 24 vCPU-minutes."]}}